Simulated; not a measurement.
{"formula": "La3AlSn3", "space_group": "C2/m", "property": "orbital make-up of the electronic states", "method": {"name": "r²SCAN, with Löwdin's projections of the states", "program": "our DFT code", "known_error": "In our tests on 61 crystals, our DFT code and VASP agreed within 0.05 eV on a centre and 1 point on a share nine times in ten, but another choice of orbitals often changes a share by 10 to 60% of itself, and typically moves a centre by 0.1 eV, or by 0.3 for an early metal's d and 0.7 for a metal's p."}, "notes": ["Our DFT code projects the states on free atoms' orbitals, made orthogonal by Löwdin's method, and our own script averages over energy, so counts and shares are approximate.", "A shell's centre is the mean energy of the middle 80% of its filled states, over all its element's atoms, and its marks are the means around their 10% and 90% points. Its count includes its share of the bonds, so a formally empty shell has one too.", "Energies are from the Fermi level, and states are counted down to −12 eV, or −17 for La 5d, Al 3p, Sn 5s and Sn 5p. A shell may have gaps between its marks, so its centre is a mean and needn't be a level. Weight in a distant band can pull a mark far out, and the centre too.", "Densities of states are of both spins, and are converged to about 5%, except beside narrow peaks and in dips. Those at the Fermi level are averaged over about 0.1 eV, so beside a steep edge they take in its tail.", "The rest of the states lies in shells that aren't named, such as most elements' outer s, or in no orbital, as between the atoms. Most metals' empty p shells aren't projected on, so their neighbours' counts and shares take in part of that weight.", "The d shell of La is wide enough to take in part of the neighbours' states, so its weight in the filled states and at the Fermi level can be too high.", "The f shell of La is empty in the free atom, so its count is mixed in from other states, and its weight in the filled states and at the Fermi level depends much on the projection.", "These states are calculated without spin–orbit coupling, which would split Sn 5p."], "caution": "The crystal's structure or ground state is in some doubt; see the notes after the results.", "values": {"filled_shells": {"La 5d": {"electrons_per_atom": 2.2, "centre_eV": -1.74, "lower_mark_eV": -6.1, "upper_mark_eV": -0.2}, "La 4f": {"electrons_per_atom": 0.1, "centre_eV": -1.44, "lower_mark_eV": -4.4, "upper_mark_eV": -0.2}, "Al 3p": {"electrons_per_atom": 2.0, "centre_eV": -3.2, "lower_mark_eV": -8.0, "upper_mark_eV": -0.9}, "Sn 5s": {"electrons_per_atom": 1.3, "centre_eV": -7.4, "lower_mark_eV": -8.8, "upper_mark_eV": -4.3}, "Sn 5p": {"electrons_per_atom": 2.7, "centre_eV": -2.24, "lower_mark_eV": -4.9, "upper_mark_eV": -0.8}}, "states_at_the_fermi_level_per_eV_per_atom": 0.7, "mean_states_per_eV_per_atom_in_ranges_from_the_fermi_level": {"−1.5 to 0 eV": 0.6, "−0.3 to 0 eV": 0.73, "0 to 0.3 eV": 0.57, "0 to 1.5 eV": 0.79}, "shares_at_the_fermi_level_percent": {"La 5d": 62, "Sn 5p": 20, "La 4f": 5, "Al 3p": 5, "Sn 5s": 1, "the rest": 6}, "states_at_the_fermi_level_per_eV_per_atom_of_its_element": {"La 5d": 1.02, "La 4f": 0.088, "Al 3p": 0.24, "Sn 5s": 0.022, "Sn 5p": 0.32}}, "structure": {"cell": {"a": 12.01, "b": 4.692, "c": 15.531, "beta": 108.59}, "sites": [["La", "4i", 0.0148, 0, 0.3828], ["La", "4i", 0.1033, 0, 0.9215], ["La", "4i", 0.2346, 0, 0.2311], ["Al", "4i", 0.2739, 0, 0.6187], ["Sn", "4i", 0.3471, 0, 0.4553], ["Sn", "4i", 0.3793, 0, 0.9237], ["Sn", "4i", 0.4849, 0, 0.7686]], "relaxed_in": "r²SCAN", "starting_structure": "a calculated one from the Alexandria database"}, "ground_state": {"method": "r²SCAN", "program": "our DFT code", "energy_above_hull_meV_per_atom": 28, "magnetic_order": "ferromagnetic"}, "notes_on_the_results": {"notes": ["Within 1.5 eV of the Fermi level the density of states, per eV and atom and averaged over about 0.1 eV, is highest (1.55) at the upper end of that range. Within 1.5 eV of the Fermi level it is lowest (0.44) at −0.70 eV.", "The remaining notes are on the crystal's structure and ground state.", "DFT often gives a metal weak moments that the real one lacks, so this one's may not be real."]}, "run_times": {"this_property": ["Our DFT code, r²SCAN single point with density of states (14 atoms, 8×8×8 k-mesh, 15×15×15 k-mesh for the density of states, spin-polarised): 9.1 min on 16 vCPUs (AMD EPYC)."]}}